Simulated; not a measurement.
{"formula": "SbSeI", "space_group": "Pnma", "property": "the band gap as a Kohn–Sham gap plus an explicit derivative discontinuity", "method": {"name": "the GLLB-SC potential, starting from the crystal as relaxed in r²SCAN+rVV10", "program": "GPAW 26.7.0", "run_in": "GLLB-SC", "in_general": "Kuisma and colleagues' potential (2010) models exact exchange, and jumps when an electron is added. It runs self-consistently on the ground state's structure, in any antiferromagnetic order, without spin–orbit coupling. Against measured gaps (Tran and Blaha's list, 2017), at measured cells, ours err by 0.35 eV without bias for 29 common s–p semiconductors. They average 0.8 eV too high for 19 wide-gap insulators, and 0.9 too low for four copper(I) compounds. GPAW gives the levels and the discontinuity, and our own scripts find the band edges. Any check in JDFTx uses pseudopotentials from an atomic solver of our own, since it can't read GPAW's files."}, "values": {"band_gap_in_GLLB-SC_in_eV": 2.42, "excess_of_the_least_direct_gap_over_the_band_gap_in_GLLB-SC_in_eV": 0.04}, "structure": {"cell": {"a": 8.835, "b": 4.141, "c": 10.497}, "sites": [["Sb", "4c", 0.1154, 0.25, 0.1293], ["Se", "4c", 0.3357, 0.25, 0.4537], ["I", "4c", 0.015, 0.25, 0.6741]], "relaxed_in": "r²SCAN+rVV10", "starting_structure": "a measured one from the Crystallography Open Database"}, "notes_on_the_results": {"notes": ["Band gap in GLLB-SC, by GPAW, on the structure that r²SCAN+rVV10 gave: 2.42 eV, indirect, from a point near k = (0, 0, 0.43) to a point near k = (0.36, 0, 0.43). At their nearest, the two edges' k-points lie 0.26 Å⁻¹ apart. The least direct gap is 2.46 eV, at a point near k = (0.26, 0, 0.36). Here k is in the reciprocal axes of the conventional cell.", "The Kohn–Sham levels lie 1.68 eV apart, and the derivative discontinuity raises the empty ones by 0.74 eV.", "Band gap in r²SCAN+rVV10 itself, by our DFT code in the ground state: 1.62 eV, indirect, from a point near k = (0, 0, 0.43) to a point near k = (0.37, 0, 0.43)."]}, "run_times": {"this_calculation": ["GPAW, GLLB-SC ground state and band-edge search (12 atoms, 36 k-points): 5.1 min on 16 vCPUs (Intel Xeon)."]}}